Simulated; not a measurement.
{"formula": "ZnSnSb2", "space_group": "I-42d", "property": "relaxed structure and ground state", "method": {"name": "r²SCAN+D3", "program": "dft", "in_general": "The crystal is relaxed with density functional theory in a plane-wave PAW code, using r²SCAN+D3, with spin. That is r²SCAN, a meta-GGA functional, with the D3(BJ) correction for dispersion forces. DFT starts from a learned potential's guess (PET-MAD or PET-OMat) where that lies near the starting structure, and from the starting structure too where the guess goes far. A few collinear magnetic orders are tried wherever a moment survives, and the relaxation keeps the starting symmetry unless such an order lowers it. All this is at 0 K, for perfectly ordered crystals, without zero-point energy, spin–orbit coupling or a Hubbard U. D3 adds an attraction between pairs of atoms, whose strength goes by their elements and their numbers of neighbours. It is used with Becke–Johnson damping and without its three-body term. D4 has one, but its pair terms differ too, since they depend on charges and have other fitted numbers. In the binding between layers, chains or molecules, that difference outweighed the triples in about half of 38 crystals that we compared. For some elements the pairs' strength can change abruptly with the number of neighbours, which put steps of up to 75 meV per atom in the energies of their measured crystals as we scaled the cells. Such steps turned up with Cr, Mn, Fe, Co, Ni, Ge, Mo, Tc, Ru, Pd, In, Sn, W, Re, Tl and Pb, though seldom with some of them."}, "notes": ["The dispersion term of r²SCAN+D3 can change abruptly with an atom's number of neighbours. As we scaled measured crystals' cells, this put steps of up to 6 meV per atom in the energies of some with Sn. We didn't check this crystal or its elements' references for such a step. One could make its cell and energy wrong."], "values": {"volume_Å3_per_atom": 31.0, "density_g_per_cm3": 5.73, "formation_energy_eV_per_atom": -0.083, "band_gap_eV": 0.27, "least_direct_gap_eV": 0.27, "magnetic_order": "none"}, "structure": {"cell": {"a": 6.276, "c": 12.591}, "sites": [["Zn", "4a", 0, 0, 0], ["Sn", "4b", 0, 0, 0.5], ["Sb", "8d", 0.2234, 0.25, 0.125]], "relaxed_in": "r²SCAN+D3", "starting_structure": "a calculated one from the Materials Project", "before_relaxation": {"space_group": "I-42d", "cell": {"a": 6.312, "c": 12.686}, "sites": [["Zn", "4a", 0, 0, 0], ["Sn", "4b", 0, 0, 0.5], ["Sb", "8d", 0.2242, 0.25, 0.125]]}}, "notes_on_the_results": {"notes": ["Relaxed ZnSnSb₂: space group I-42d, 8 atoms in the primitive cell, 31.00 Å³ per atom, 5.73 g/cm³", "Neighbours: Zn has 4 Sb at 2.63 Å [tetrahedron]. Sn has 4 Sb at 2.82 Å [tetrahedron]. Sb has 2 Zn at 2.63 Å and 2 Sn at 2.82 Å.", "Formation energy: −0.083 eV per atom, from hcp Zn (space group P6_3/mmc), grey Sn (space group Fd-3m) and rhombohedral Sb (space group R-3m).", "Magnetism: no moments survive from a start with parallel spins.", "Band gap (r²SCAN+D3): 0.27 eV, direct, at Γ."]}, "run_times": {"this_calculation": ["r²SCAN+D3 single point, 5 runs (8 atoms): from 7 s (75 k-points, light settings) to 32 s (36 k-points, spin-polarised) on 4 vCPUs, summing to 85 s.", "r²SCAN+D3 relaxation (8 atoms, 75 k-points, 4 steps): 70 s on 4 vCPUs (Intel Xeon).", "r²SCAN+D3 single point with band energies, 4 runs (8 atoms, 5×5×5 k-mesh): from 10 s (bands at 11 k-points) to 25 s (bands at 61 k-points) on 4 vCPUs (AMD EPYC), summing to 57 s.", "s-dftd3, D3 dispersion energies at several volumes (8 atoms): 1 s on 4 vCPUs (Intel Xeon).", "Together these used 14 vCPU-minutes."]}}